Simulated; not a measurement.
{"formula": "Sr6NiGa", "space_group": "Amm2", "property": "Bader charges", "method": {"name": "r²SCAN, with Bader's analysis of the density", "program": "our DFT code", "known_error": "In our tests on over 100 crystals, our DFT code's and VASP's mean charges of an element differed by 0.01 e in the median, and by about 0.3 e at most, in perchlorates, where our DFT code's match a calculation with all the electrons."}, "notes": ["Sites are numbered by element in the order of the structure's list, and are given only where an element's atoms differ by 0.05 e or more.", "A Bader charge is not an oxidation state: in a salt it's usually smaller, and in an alloy it also counts how the atoms share the space.", "Our own script averages the atoms' charges, and gives any maximum of the density on a bond between two like atoms of a non-metal or metalloid to those atoms.", "Electrons between the atoms, as in an electride, count as an atom's unless the density has a maximum there.", "The remaining notes are on the crystal's structure and ground state.", "r²SCAN can give a metal moments that are too large, or that the real one lacks, and can choose the wrong order."], "caution": "The crystal's structure or ground state is in some doubt; see the notes after the results.", "structure": {"cell": {"a": 4.201, "b": 12.111, "c": 13.516}, "sites": [["Sr", "2a", 0, 0, 0], ["Sr", "2b", 0.5, 0, 0.2684], ["Sr", "4d", 0, 0.2121, 0.7993], ["Sr", "4e", 0.5, 0.159, 0.5575], ["Ni", "2a", 0, 0, 0.6908], ["Ga", "2b", 0.5, 0, 0.7716]], "relaxed_in": "r²SCAN", "starting_structure": "a calculated one from the Alexandria database"}, "values": {"mean_charges_e": {"Sr": 0.47, "Ni": -1.5, "Ga": -1.31}, "charges_of_unlike_sites_e": {"Sr1": 0.49, "Sr2": -0.68, "Sr3": 0.58, "Sr4": 0.92}, "mean_basin_volumes_Å3": {"Sr": 44.8, "Ni": 34.6, "Ga": 40.4}}, "ground_state": {"method": "r²SCAN", "program": "our DFT code", "energy_above_hull_meV_per_atom": 84, "magnetic_order": "antiferromagnetic"}, "notes_on_the_results": {"notes": ["The remaining notes are on the crystal's structure and ground state.", "In its magnetic order, a distortion shifts atoms by up to 0.02 Å, which is averaged out in the structure that is given."]}, "run_times": {"this_property": ["Our DFT code, r²SCAN single point with Bader charges, 2 runs (16 atoms, 128 k-points, spin-polarised): 16 to 47 min each on 16 vCPUs (AMD EPYC)."]}}